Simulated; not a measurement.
{"subject": "A step of wet etching: the Si–O bond of Si(OH)–O at a corner of the prism Si₆O₉, on the edge between its two triangles, whose other corners bear H, attacked in water by water, helped by H₃PO₄, with 3 further water molecules", "context": "The cluster is a free molecule that stands for one site of SiO₂, with no lattice to hold it. The etchant is met in hot phosphoric acid. Clusters and etchants are crossed systematically, so this needn't be a workable etch, and one step's rate isn't a film's etch rate.", "cluster_smiles": "O[Si:1]12O[SiH]3O[SiH]4O[SiH](O[SiH](O3)O1)O[SiH](O4)[O:2]2", "etchant_smiles": "[OH2:3].OP(O)(O)=O", "numbered_atoms": "1 is the centre, 2 leaves it, and 3 or an atom like it attacks. Protons on N, O, S and halogens are free to move, so the names are of the starting forms.", "total_charge": 0, "method": {"search": "A learned potential (OrbMol-v2), with a correction for the solvent that we fitted to DFT, searched at random for the complexes, intermediates and saddles, with protons passing directly or by way of the other molecules. It kept only paths on which the named etchant breaks the named bond, though a water may bind the centre too, and which leave the cluster's other bonds whole. So an attack by another of the molecules, on another bond or on a capping group may be faster. Most of that search ran on a quicker network that we taught to copy the potential, which then refined the lowest. All structures are closed shells, so no path by way of radicals, or of the solid's own electrons and holes, was searched.", "structures_and_vibrations": "B3LYP-D4 in PySCF, in a C-PCM continuum of water with SMD's radii (but at least 2 Å for metals), then converged the lowest candidates, followed each saddle downhill to both its ends by relaxations in short steps, and gave the vibrations, by differences of its forces. Its basis is def2-SVP on H to F, and def2-TZVP on heavier atoms without the main groups' f functions, with diffuse functions on N, chalcogens and halogens. Every structure, vibration and energy here is from DFT or beyond. ", "energies": "Final energies are single points by PySCF, in the def2-TZVPD basis with density fitting, in SMD's continuum of water at 25 °C, with SMD18's radii for Br and I and at least 2 Å for each metal. Elements past Kr have def2's scalar-relativistic core potentials, and there is no other relativity, no spin–orbit coupling and no counterpoise correction. The second continuum is C-PCM, with 1.2 times the van der Waals radii (1.32 Å for H, and at least 2.4 Å for metals) and no surface tensions. The values in a vacuum are on the same structures. There most ions with two or more negative charges don't bind their last electrons, which only the basis holds in. CCSD(T) is a composite estimate of its basis limit in a vacuum, with ωB97M-V's solvation energy added: Hartree–Fock in quadruple zeta, MP2's correlation extrapolated from triple and quadruple zeta (both by PySCF), and Psi4's DLPNO-CCSD(T) less its local MP2 in triple zeta, with its normal cut-offs, but for a tight one on pairs and looser ones on triples. The bases are jun-cc-pV(n+d)Z for H, B to F and Al to Cl, cc-pwCVnZ for the d block, and aug-cc-pwCVnZ less its highest diffuse shell for the heavier p block, with core potentials from Cu on. The d block's outer cores and the heavier p block's d shells are correlated, and other cores are frozen. On 14 small reactions of ours, the local approximation was 0.014 eV (0.6% of their mean size) from canonical CCSD(T) on average, and at most 0.04 eV (3%), and bound every complex a little too weakly.", "charges_and_bond_orders": "Charges, Wiberg's bond orders (both in intrinsic atomic orbitals) and frontier levels are ωB97M-V's in SMD. Atoms are numbered by their lines in that point's own structure, and angles are in degrees.", "free_energies": "A free energy adds to each method's energy the zero-point and thermal terms of a rigid rotor and harmonic oscillator, with Grimme's free-rotor entropy for soft modes, at 1 mol/L. Each state is the lowest arrangement that was found for it, with no symmetry number or entropy of conformers, so values are for one bond. Changes of conformer and of hydrogen bonds, the moves of protons away from an intermediate's centre or within the reactants' and products' complexes, and a metal's uptake of water are all taken to be fast.", "barriers_and_rates": "The barrier is the largest rise in free energy along the path, from the separate reactants, their complex, or any intermediate that is reached before that rise's top. B3LYP-D4, with estimated thermal terms, judges which minima off the path are so reached. But where such a minimum seemed deep enough to raise the barrier, and its way in lay within about 30 kJ/mol of that top, ωB97M-V at 25 °C settles it for all methods. Every method's barrier is along the path that is lowest by ωB97M-V, which needn't be its own lowest. Rates are Eyring's, with no tunnelling or recrossing. The continuum is that of pure water at 25 °C at every temperature, which is a rough stand-in for a hot or concentrated bath, and its own entropy is counted in the energy. Bringing molecules together costs a gas's entropy here, so a barrier from the separate reactants probably grows too fast with temperature, by roughly 15 kJ/mol in 100 K, and these rates give no reliable activation energy."}, "known_errors": "These calculations missed their check against measurements, in every method. On 31 measured rates of molecules in water, ωB97M-V's barriers are 13 kJ/mol (17%) off on average, which is over a hundredfold in rate. It orders 49 of 53 clearly different pairs of molecules' rates rightly, but its differences are about as far off as the measured ones are large. Against 19 etch rates of Si, Ge and their compounds, each taken as one site's barrier, it's 27 kJ/mol (30%) off, and orders only 16 of 21 clear pairs rightly, so it doesn't predict selectivities. Its 22 activation energies are 30 kJ/mol (51%) too low on average. No molecule tested an oxidation, fluoride's attack on Si, or any bond of Si or Ge but Si–O, and nothing tested HfO₂, ZrO₂, a low-k film or any III–V compound but AlN. For Si–O bonds, ωB97M-V's barriers are 13 kJ/mol (19%) too high on average for four methylsiloxanes with H₃O⁺ and OH⁻, but 30 (30%) too low against six etch rates of silica. Water's own path also runs in such a bath, so a barrier above water's doesn't mean that this etchant slows the step. In our own tests, three new searches in place of the one, with an earlier and less thorough way of following them up, moved 102 barriers by 4 kJ/mol (6%) on average, 13 of them by over 10, and by at most 26. Converging and vibrating the structures again in a triple-zeta basis on every atom moved 21 smaller cases' barriers by 1.2 kJ/mol (1.4%) on average, and by at most 4. The forces leave out the grid's response. Adding it, on a finer grid, moved 34 structures' free energies by 0.3 kJ/mol on average (0.4% of a typical barrier), and by at most 3.", "separate_reactants": {"about": "The zero of every level is the cluster alone at 1 mol/L, and the etchant together with its waters at 1 mol/L, each in the continuum.", "cluster": {"centre": "Si2", "centre's_charge": 1.96, "centre's_neighbours": [{"atoms": "Si2–O3", "group": "O(Si), which leaves", "length_ang": 1.629, "bond_order": 0.71, "charge": -1.01, "hydrogen_bonds_accepted": 0}, {"atoms": "Si2–O1", "group": "OH", "length_ang": 1.612, "bond_order": 0.81, "charge": -0.89, "hydrogen_bonds_accepted": 0, "angle_from_the_leaving_atom": 112}, {"atoms": "Si2–O15", "group": "O(Si)", "length_ang": 1.639, "bond_order": 0.7, "charge": -1.01, "hydrogen_bonds_accepted": 0, "angle_from_the_leaving_atom": 108}, {"atoms": "Si2–O16", "group": "O(Si)", "length_ang": 1.635, "bond_order": 0.71, "charge": -1.01, "hydrogen_bonds_accepted": 0, "angle_from_the_leaving_atom": 110}], "highest_filled_eV": -11.889, "lowest_empty_eV": 0.736}, "etchant_with_its_waters": {"molecules": "H₃PO₄ + 4 H₂O", "highest_filled_eV": -11.133}}, "mechanism": "associative: the centre takes a new group, and the bond breaks afterwards", "lowest_path_found": [{"point": "the reactants' complex", "molecules": "Si₆H₆O₁₀ + H₃PO₄ + 4 H₂O", "free_energy_at_25_C_kJ_per_mol": {"ωB97M-V": 19.9, "PBE0-D3(BJ)": 15.4, "r²SCAN-D4": 13.5, "LC-ωPBE-D3(BJ)": 16.3, "ωB97M-V in C-PCM": 19.5}, "energy_without_thermal_terms_by_ωB97M-V_kJ_per_mol": -45.8, "centre": "Si2", "centre's_charge": 1.94, "centre's_neighbours": [{"atoms": "Si2–O16", "group": "O(Si), which leaves", "length_ang": 1.632, "bond_order": 0.71, "charge": -1.0, "hydrogen_bonds_accepted": 0}, {"atoms": "Si2–O1", "group": "OH", "length_ang": 1.611, "bond_order": 0.8, "charge": -0.89, "hydrogen_bonds_accepted": 1, "angle_from_the_leaving_atom": 111}, {"atoms": "Si2–O3", "group": "O(Si)", "length_ang": 1.635, "bond_order": 0.71, "charge": -1.01, "hydrogen_bonds_accepted": 0, "angle_from_the_leaving_atom": 108}, {"atoms": "Si2–O12", "group": "O(Si)", "length_ang": 1.642, "bond_order": 0.69, "charge": -1.0, "hydrogen_bonds_accepted": 1, "angle_from_the_leaving_atom": 107}]}, {"point": "saddle 1", "what": "Between the two ends of its descents, Si2–O17 forms.", "unstable_mode_per_cm": "95i", "that_mode_mostly_changes": ["Si2–O17"], "free_energy_at_25_C_kJ_per_mol": {"ωB97M-V": 58.6, "PBE0-D3(BJ)": 61.0, "r²SCAN-D4": 57.7, "LC-ωPBE-D3(BJ)": 61.6, "ωB97M-V in C-PCM": 62.7}, "energy_without_thermal_terms_by_ωB97M-V_kJ_per_mol": -15.1, "centre": "Si2", "centre's_charge": 1.91, "centre's_neighbours": [{"atoms": "Si2–O16", "group": "O(Si), which leaves", "length_ang": 1.632, "bond_order": 0.71, "charge": -0.99, "hydrogen_bonds_accepted": 0}, {"atoms": "Si2–O1", "group": "OH", "length_ang": 1.641, "bond_order": 0.74, "charge": -0.85, "hydrogen_bonds_accepted": 1, "angle_from_the_leaving_atom": 118}, {"atoms": "Si2–O3", "group": "O(Si)", "length_ang": 1.637, "bond_order": 0.71, "charge": -1.0, "hydrogen_bonds_accepted": 0, "angle_from_the_leaving_atom": 113}, {"atoms": "Si2–O12", "group": "O(Si)", "length_ang": 1.666, "bond_order": 0.67, "charge": -1.01, "hydrogen_bonds_accepted": 0, "angle_from_the_leaving_atom": 103}, {"atoms": "Si2–O17", "group": "OH₂", "length_ang": 2.515, "bond_order": 0.14, "charge": -0.78, "hydrogen_bonds_accepted": 0, "angle_from_the_leaving_atom": 77}]}, {"point": "intermediate 1", "what": "an adduct", "molecules": "Si₆H₈O₁₁ + H₃PO₄ + 3 H₂O", "free_energy_at_25_C_kJ_per_mol": {"ωB97M-V": 47.1, "PBE0-D3(BJ)": 48.0, "r²SCAN-D4": 44.1, "LC-ωPBE-D3(BJ)": 44.5, "ωB97M-V in C-PCM": 47.0}, "energy_without_thermal_terms_by_ωB97M-V_kJ_per_mol": -25.1, "centre": "Si2", "centre's_charge": 1.87, "centre's_neighbours": [{"atoms": "Si2–O16", "group": "O(Si), which leaves", "length_ang": 1.66, "bond_order": 0.66, "charge": -1.0, "hydrogen_bonds_accepted": 0}, {"atoms": "Si2–O1", "group": "OH₂", "length_ang": 1.976, "bond_order": 0.36, "charge": -0.72, "hydrogen_bonds_accepted": 0, "angle_from_the_leaving_atom": 86}, {"atoms": "Si2–O3", "group": "O(Si)", "length_ang": 1.715, "bond_order": 0.59, "charge": -1.02, "hydrogen_bonds_accepted": 0, "angle_from_the_leaving_atom": 97}, {"atoms": "Si2–O12", "group": "O(Si)", "length_ang": 1.663, "bond_order": 0.67, "charge": -1.01, "hydrogen_bonds_accepted": 0, "angle_from_the_leaving_atom": 115}, {"atoms": "Si2–O17", "group": "OH", "length_ang": 1.663, "bond_order": 0.72, "charge": -0.86, "hydrogen_bonds_accepted": 1, "angle_from_the_leaving_atom": 120}]}, {"point": "saddle 2", "what": "Between the two ends of its descents, H34 moves from O23 to O18 and H39 moves from O22 to O24.", "unstable_mode_per_cm": "417i", "that_mode_mostly_changes": ["O23–H34", "O18–H34"], "free_energy_at_25_C_kJ_per_mol": {"ωB97M-V": 74.4, "PBE0-D3(BJ)": 63.2, "r²SCAN-D4": 58.2, "LC-ωPBE-D3(BJ)": 64.3, "ωB97M-V in C-PCM": 83.0}, "energy_without_thermal_terms_by_ωB97M-V_kJ_per_mol": 10.7, "centre": "Si2", "centre's_charge": 1.87, "centre's_neighbours": [{"atoms": "Si2–O16", "group": "O(Si), which leaves", "length_ang": 1.674, "bond_order": 0.63, "charge": -1.0, "hydrogen_bonds_accepted": 0}, {"atoms": "Si2–O1", "group": "OH", "length_ang": 1.665, "bond_order": 0.74, "charge": -0.91, "hydrogen_bonds_accepted": 0, "angle_from_the_leaving_atom": 121}, {"atoms": "Si2–O3", "group": "O(Si)", "length_ang": 1.76, "bond_order": 0.56, "charge": -1.02, "hydrogen_bonds_accepted": 0, "angle_from_the_leaving_atom": 93}, {"atoms": "Si2–O12", "group": "O(Si)", "length_ang": 1.678, "bond_order": 0.64, "charge": -1.01, "hydrogen_bonds_accepted": 0, "angle_from_the_leaving_atom": 115}, {"atoms": "Si2–O23", "group": "OH", "length_ang": 1.85, "bond_order": 0.45, "charge": -0.77, "hydrogen_bonds_accepted": 2, "angle_from_the_leaving_atom": 87}], "other_changing_bonds": [{"atoms": "O18–H34", "length_ang": 1.139, "bond_order": 0.49}, {"atoms": "O22–H39", "length_ang": 1.429, "bond_order": 0.24}, {"atoms": "O23–H34", "length_ang": 1.284, "bond_order": 0.34}, {"atoms": "O24–H39", "length_ang": 1.059, "bond_order": 0.59}]}, {"point": "intermediate 2", "what": "an adduct", "molecules": "Si₆H₇O₁₁⁻ + H₃PO₄ + H₃O⁺ + 2 H₂O", "free_energy_at_25_C_kJ_per_mol": {"ωB97M-V": 74.0, "PBE0-D3(BJ)": 64.9, "r²SCAN-D4": 61.2, "LC-ωPBE-D3(BJ)": 65.4, "ωB97M-V in C-PCM": 81.3}, "energy_without_thermal_terms_by_ωB97M-V_kJ_per_mol": 7.6, "centre": "Si2", "centre's_charge": 1.87, "centre's_neighbours": [{"atoms": "Si2–O16", "group": "O(Si), which leaves", "length_ang": 1.675, "bond_order": 0.63, "charge": -1.0, "hydrogen_bonds_accepted": 0}, {"atoms": "Si2–O1", "group": "OH", "length_ang": 1.665, "bond_order": 0.74, "charge": -0.91, "hydrogen_bonds_accepted": 0, "angle_from_the_leaving_atom": 122}, {"atoms": "Si2–O3", "group": "O(Si)", "length_ang": 1.759, "bond_order": 0.56, "charge": -1.02, "hydrogen_bonds_accepted": 0, "angle_from_the_leaving_atom": 93}, {"atoms": "Si2–O12", "group": "O(Si)", "length_ang": 1.677, "bond_order": 0.65, "charge": -1.01, "hydrogen_bonds_accepted": 0, "angle_from_the_leaving_atom": 115}, {"atoms": "Si2–O23", "group": "OH", "length_ang": 1.852, "bond_order": 0.45, "charge": -0.77, "hydrogen_bonds_accepted": 2, "angle_from_the_leaving_atom": 87}], "imaginary_modes_counted_as_real_per_cm": ["20i"]}, {"point": "saddle 3", "what": "Between the two ends of its descents, Si2–O16 breaks, H35 moves from O22 to O16, H37 moves from O23 to O24 and H39 moves from O24 to O20.", "unstable_mode_per_cm": "666i", "that_mode_mostly_changes": ["O16–H35", "O22–H35"], "free_energy_at_25_C_kJ_per_mol": {"ωB97M-V": 102.6, "PBE0-D3(BJ)": 95.2, "r²SCAN-D4": 85.8, "LC-ωPBE-D3(BJ)": 97.2, "ωB97M-V in C-PCM": 108.6}, "energy_without_thermal_terms_by_ωB97M-V_kJ_per_mol": 41.0, "centre": "Si2", "centre's_charge": 1.87, "centre's_neighbours": [{"atoms": "Si2–O16", "group": "O(Si), which leaves", "length_ang": 2.064, "bond_order": 0.32, "charge": -0.93, "hydrogen_bonds_accepted": 1}, {"atoms": "Si2–O1", "group": "OH", "length_ang": 1.717, "bond_order": 0.61, "charge": -0.89, "hydrogen_bonds_accepted": 1, "angle_from_the_leaving_atom": 169}, {"atoms": "Si2–O3", "group": "O(Si)", "length_ang": 1.664, "bond_order": 0.65, "charge": -1.01, "hydrogen_bonds_accepted": 0, "angle_from_the_leaving_atom": 85}, {"atoms": "Si2–O12", "group": "O(Si)", "length_ang": 1.657, "bond_order": 0.67, "charge": -1.01, "hydrogen_bonds_accepted": 0, "angle_from_the_leaving_atom": 90}, {"atoms": "Si2–O25", "group": "OH", "length_ang": 1.66, "bond_order": 0.74, "charge": -0.85, "hydrogen_bonds_accepted": 1, "angle_from_the_leaving_atom": 82}], "other_changing_bonds": [{"atoms": "O16–H35", "length_ang": 1.218, "bond_order": 0.4}, {"atoms": "O20–H39", "length_ang": 1.481, "bond_order": 0.21}, {"atoms": "O22–H35", "length_ang": 1.194, "bond_order": 0.43}, {"atoms": "O23–H37", "length_ang": 1.351, "bond_order": 0.3}, {"atoms": "O24–H37", "length_ang": 1.103, "bond_order": 0.53}, {"atoms": "O24–H39", "length_ang": 1.039, "bond_order": 0.62}]}, {"point": "the products' complex", "molecules": "Si₆H₈O₁₁ + H₃PO₄ + 3 H₂O", "free_energy_at_25_C_kJ_per_mol": {"ωB97M-V": 24.2, "PBE0-D3(BJ)": 17.2, "r²SCAN-D4": 14.4, "LC-ωPBE-D3(BJ)": 24.2, "ωB97M-V in C-PCM": 25.1}, "energy_without_thermal_terms_by_ωB97M-V_kJ_per_mol": -38.3, "centre": "Si2", "centre's_charge": 1.95, "centre's_neighbours": [{"atoms": "Si2–O16", "group": "OH(Si), which leaves", "length_ang": 3.76, "bond_order": 0, "charge": -0.9, "hydrogen_bonds_accepted": 1}, {"atoms": "Si2–O1", "group": "OH", "length_ang": 1.628, "bond_order": 0.76, "charge": -0.88, "hydrogen_bonds_accepted": 1}, {"atoms": "Si2–O3", "group": "O(Si)", "length_ang": 1.634, "bond_order": 0.71, "charge": -1.01, "hydrogen_bonds_accepted": 0}, {"atoms": "Si2–O12", "group": "O(Si)", "length_ang": 1.64, "bond_order": 0.71, "charge": -1.01, "hydrogen_bonds_accepted": 0}, {"atoms": "Si2–O25", "group": "OH", "length_ang": 1.621, "bond_order": 0.77, "charge": -0.89, "hydrogen_bonds_accepted": 1}]}], "barrier": {"at_25_C_kJ_per_mol": {"ωB97M-V": 102.6, "PBE0-D3(BJ)": 95.2, "r²SCAN-D4": 85.8, "LC-ωPBE-D3(BJ)": 97.2, "ωB97M-V in C-PCM": 108.6}, "range_over_the_methods_kJ_per_mol": 22.8, "that_range_as_percent_of_ωB97M-V's_barrier": 22, "by_ωB97M-V_it_runs": "from the separate reactants to saddle 3", "its_parts_by_ωB97M-V_kJ_per_mol": {"energy_in_a_vacuum": 6.4, "the_continuum": 34.6, "zero_point_energy": -2.4, "thermal_enthalpy": -4.4, "minus_T_times_entropy": 68.3}, "the_same_rise_by_the_structures'_B3LYP-D4_kJ_per_mol": 88.6}, "rates": [{"celsius": 25, "barrier_by_ωB97M-V_kJ_per_mol": 102.6, "log10_of_the_rate_per_second_with_1_mol_per_L_of_etchant": {"ωB97M-V": -5.2, "PBE0-D3(BJ)": -3.9, "r²SCAN-D4": -2.2, "LC-ωPBE-D3(BJ)": -4.2, "ωB97M-V in C-PCM": -6.2}, "log10_of_the_dilute_rate_constant_from_the_separate_reactants_by_ωB97M-V_L_per_mol_s": -5.2}, {"celsius": 80, "barrier_by_ωB97M-V_kJ_per_mol": 115.7, "log10_of_the_rate_per_second_with_1_mol_per_L_of_etchant": {"ωB97M-V": -4.2, "PBE0-D3(BJ)": -3.1, "r²SCAN-D4": -1.8, "LC-ωPBE-D3(BJ)": -3.4, "ωB97M-V in C-PCM": -5.1}}, {"celsius": 160, "barrier_by_ωB97M-V_kJ_per_mol": 134.8, "log10_of_the_rate_per_second_with_1_mol_per_L_of_etchant": {"ωB97M-V": -3.3, "PBE0-D3(BJ)": -2.4, "r²SCAN-D4": -1.3, "LC-ωPBE-D3(BJ)": -2.6, "ωB97M-V in C-PCM": -4.0}}], "net_reaction": {"about": "That bond's reaction with the neutral reagent, between separate molecules in the continuum with no explicit water, each at 1 mol/L but for water, which is pure. Against eight measured equilibria, ωB97M-V's net reactions are 28 kJ/mol (109%) too favourable for the four in which HF replaces a borate's OH, and 6 (47%) off on average for the rest.", "smiles": "O + O[Si]12O[SiH]3O[SiH]4O[SiH](O3)O[SiH](O[SiH](O4)O1)O2 >> O[SiH]1O[SiH]2O[SiH](O1)O[SiH]1O[SiH](O2)O[Si](O)(O)O1", "free_energy_at_25_C_kJ_per_mol": {"ωB97M-V": 13.6, "PBE0-D3(BJ)": 9.9, "r²SCAN-D4": 8.2, "LC-ωPBE-D3(BJ)": 16.9, "CCSD(T)": 13.3, "ωB97M-V in C-PCM": 13.8}, "energy_without_thermal_terms_by_ωB97M-V_kJ_per_mol": -15.1}, "other_saddles_or_held_points": {"about": "These are the structures' own B3LYP-D4 energies, with no thermal terms, above the reactants' complex. None is on the paths above.", "list": [{"between": ["the reactants' complex", "the products' complex"], "is_a_saddle": true, "energy_kJ_per_mol": 101.5, "changing_bonds_ang": ["Si–O 2.14", "O–H 1.04", "O–H 1.48", "O–H 1.30", "O–H 1.13"]}, {"between": ["the products' complex", "intermediate 1"], "is_a_saddle": true, "energy_kJ_per_mol": 103.2, "changing_bonds_ang": ["Si–O 2.15", "O–H 1.07", "O–H 1.41", "O–H 1.44", "O–H 1.06"]}]}, "starts_in_the_search": 9519, "series": ["SiOH with three bridges to a siloxane cage, in which what changes is the cage", "Si(OH)–O at a corner of the prism Si₆O₉, on the edge between its two triangles, whose other corners bear H with each etchant"], "structures_ang": {"the separate cluster": ["O -0.944 -2.600 2.457", "Si -0.558 -1.480 1.365", "O 0.094 -2.146 0.029", "Si 0.745 -1.640 -1.383", "O -0.365 -0.723 -2.177", "Si -0.638 0.900 -2.189", "O 0.791 1.589 -1.754", "Si 2.067 1.010 -0.892", "O 1.995 -0.626 -1.045", "O 1.855 1.397 0.682", "Si 0.745 1.166 1.860", "O -0.700 1.759 1.345", "Si -1.958 1.045 0.561", "O -1.756 1.251 -1.049", "O -1.833 -0.558 0.904", "O 0.513 -0.452 2.049", "H -1.411 -3.411 2.204", "H 1.170 -2.788 -2.175", "H -1.091 1.366 -3.493", "H 3.335 1.547 -1.371", "H 1.186 1.798 3.096", "H -3.242 1.594 0.977"], "the reactants' complex": ["O -0.347 0.816 -1.939", "Si 0.821 0.195 -1.019", "O 1.087 1.091 0.322", "Si 1.399 0.681 1.880", "O 3.021 0.719 2.099", "Si 4.331 0.031 1.401", "O 4.186 -1.604 1.499", "Si 3.564 -2.715 0.456", "O 1.992 -2.964 0.828", "Si 0.630 -2.059 0.937", "O 0.895 -0.874 2.039", "O 0.420 -1.318 -0.523", "O 3.653 -2.018 -1.032", "Si 3.737 -0.446 -1.509", "O 4.316 0.378 -0.208", "O 2.227 0.085 -1.839", "O -1.017 3.254 -1.521", "O -2.856 0.015 -1.497", "P -3.067 -0.490 -0.012", "O -4.516 -0.054 0.384", "O -3.215 -2.049 -0.082", "O -1.995 -0.001 0.897", "O -1.933 2.703 0.980", "O -4.663 2.447 1.026", "O -1.495 -3.132 -1.703", "H -0.561 1.813 -1.837", "H 0.746 1.572 2.829", "H 5.547 0.508 2.048", "H 4.294 -3.976 0.510", "H -0.497 -2.910 1.289", "H 4.588 -0.279 -2.681", "H -0.271 3.872 -1.499", "H -1.846 1.715 1.015", "H -1.918 0.281 -1.711", "H -4.611 0.936 0.630", "H -2.572 -2.507 -0.723", "H -1.454 3.043 1.751", "H -1.322 3.168 -0.580", "H -3.705 2.699 1.041", "H -5.060 2.981 0.320", "H -1.785 -3.097 -2.628", "H -0.747 -2.508 -1.642"], "saddle 1": ["O 1.451 1.669 -1.939", "Si 0.920 0.173 -1.520", "O -0.211 0.152 -0.338", "Si -1.648 -0.618 -0.167", "O -1.384 -2.053 0.578", "Si -0.491 -3.397 0.337", "O -0.884 -4.062 -1.111", "Si -0.250 -3.861 -2.617", "O -1.056 -2.656 -3.367", "Si -1.359 -1.065 -3.103", "O -2.192 -0.922 -1.689", "O 0.054 -0.287 -2.867", "O 1.307 -3.390 -2.371", "Si 2.038 -2.622 -1.117", "O 1.090 -2.937 0.203", "O 2.029 -1.016 -1.376", "O 2.310 0.938 0.432", "O 0.477 3.851 -0.698", "P -0.111 3.711 0.751", "O -0.271 5.212 1.230", "O 0.732 2.882 1.657", "O -1.578 3.225 0.587", "O 1.850 -1.044 2.346", "O -0.229 0.728 3.066", "O -2.595 2.052 2.610", "H 1.280 1.906 -2.866", "H -2.610 0.163 0.593", "H -0.686 -4.333 1.437", "H -0.328 -5.086 -3.404", "H -2.117 -0.527 -4.228", "H 3.403 -3.091 -0.920", "H 1.839 1.674 0.877", "H 2.262 0.207 1.089", "H 0.868 3.029 -1.108", "H 0.564 5.673 1.423", "H 0.171 1.503 2.602", "H 1.034 -0.559 2.602", "H 1.555 -1.766 1.766", "H -1.859 1.439 2.857", "H -0.026 0.865 4.005", "H -3.337 1.482 2.356", "H -2.014 2.759 1.401"], "intermediate 1": ["O 2.066 0.813 0.453", "Si 0.899 -0.704 0.948", "O -0.105 -1.990 1.473", "Si -1.578 -2.575 1.182", "O -1.459 -3.914 0.227", "Si -0.681 -4.290 -1.156", "O -1.226 -3.310 -2.363", "Si -0.719 -1.833 -2.873", "O -1.535 -0.676 -2.068", "Si -1.746 -0.174 -0.516", "O -2.401 -1.421 0.335", "O -0.286 0.129 0.131", "O 0.878 -1.739 -2.455", "Si 1.769 -2.561 -1.321", "O 0.915 -3.927 -0.998", "O 1.896 -1.617 -0.016", "O 1.344 -0.353 2.511", "O 0.953 2.915 1.528", "P -0.468 3.357 1.495", "O -0.997 3.751 0.083", "O -0.717 4.657 2.379", "O -1.500 2.350 2.083", "O -0.364 2.557 -2.074", "O -0.810 0.668 3.878", "O 1.873 0.976 -2.232", "H 2.104 0.914 -0.535", "H -2.314 -2.946 2.390", "H -0.884 -5.697 -1.481", "H -0.902 -1.670 -4.310", "H -2.630 0.983 -0.506", "H 3.093 -2.893 -1.839", "H 2.044 0.305 2.627", "H 0.468 2.028 -2.140", "H 1.670 1.668 0.802", "H -0.684 3.224 -0.744", "H -0.136 5.409 2.170", "H -0.311 3.215 -2.783", "H 0.002 0.238 3.517", "H -1.192 1.712 2.828", "H -0.539 1.080 4.714", "H 2.611 1.249 -2.797", "H 1.600 0.093 -2.548"], "saddle 2": ["O 1.534 2.839 1.734", "Si 1.199 1.521 0.772", "O 2.773 1.624 -0.011", "Si 3.976 0.670 -0.479", "O 3.955 0.484 -2.120", "Si 2.801 0.042 -3.181", "O 2.235 -1.449 -2.757", "Si 0.967 -1.930 -1.842", "O 1.460 -2.204 -0.304", "Si 2.301 -1.357 0.846", "O 3.702 -0.827 0.176", "O 1.434 -0.061 1.277", "O -0.086 -0.657 -1.824", "Si 0.161 0.972 -2.095", "O 1.508 1.046 -3.032", "O 0.364 1.682 -0.669", "O -0.497 -4.019 0.917", "O -1.494 -0.698 1.740", "P -2.708 -1.147 0.919", "O -2.740 -2.713 0.967", "O -2.516 -0.682 -0.585", "O -4.049 -0.635 1.359", "O -0.449 1.484 1.612", "O -4.573 1.792 1.205", "O -2.453 2.896 0.478", "H 2.426 3.187 1.590", "H 5.305 1.152 -0.106", "H 3.331 0.043 -4.540", "H 0.330 -3.134 -2.365", "H 2.546 -2.258 1.969", "H -0.983 1.540 -2.801", "H -0.211 -4.251 1.815", "H 0.232 -3.481 0.551", "H -1.022 0.335 1.653", "H -1.843 -3.193 0.948", "H -1.622 -0.823 -0.978", "H -0.410 1.806 2.526", "H -3.677 2.270 0.896", "H -4.366 0.757 1.291", "H -4.804 2.131 2.088", "H -1.678 2.391 0.845", "H -2.361 2.857 -0.487"], "intermediate 2": ["O 1.510 2.890 1.697", "Si 1.161 1.564 0.751", "O 2.727 1.651 -0.046", "Si 3.938 0.694 -0.485", "O 3.925 0.475 -2.122", "Si 2.767 0.023 -3.175", "O 2.200 -1.461 -2.730", "Si 0.935 -1.928 -1.804", "O 1.430 -2.175 -0.261", "Si 2.266 -1.309 0.879", "O 3.667 -0.789 0.202", "O 1.398 -0.006 1.289", "O -0.120 -0.655 -1.803", "Si 0.124 0.969 -2.103", "O 1.475 1.030 -3.033", "O 0.316 1.707 -0.688", "O -0.475 -4.073 0.865", "O -1.473 -0.844 1.750", "P -2.740 -1.244 0.929", "O -2.724 -2.806 0.926", "O -2.543 -0.707 -0.547", "O -4.043 -0.735 1.432", "O -0.491 1.539 1.588", "O -4.534 1.871 1.076", "O -2.284 2.910 0.605", "H 2.405 3.228 1.548", "H 5.264 1.190 -0.116", "H 3.292 0.007 -4.535", "H 0.298 -3.140 -2.304", "H 2.509 -2.192 2.016", "H -1.019 1.521 -2.823", "H -0.217 -4.346 1.760", "H 0.252 -3.499 0.555", "H -1.107 0.106 1.655", "H -1.817 -3.275 0.894", "H -1.653 -0.842 -0.955", "H -0.436 1.807 2.519", "H -3.214 2.473 0.801", "H -4.400 0.897 1.242", "H -4.918 2.229 1.892", "H -1.484 2.300 1.022", "H -2.168 2.947 -0.360"], "saddle 3": ["O -0.925 -2.531 -0.596", "Si -0.412 -0.964 -1.076", "O -0.776 -0.330 0.418", "Si -2.245 0.007 1.034", "O -2.303 1.601 1.415", "Si -2.023 3.001 0.620", "O -3.074 3.116 -0.644", "Si -2.935 2.654 -2.217", "O -3.601 1.171 -2.397", "Si -3.196 -0.306 -1.812", "O -3.334 -0.274 -0.172", "O -1.616 -0.567 -2.144", "O -1.325 2.535 -2.512", "Si -0.014 2.405 -1.526", "O -0.528 2.947 -0.052", "O 0.492 0.861 -1.413", "O 2.689 -2.775 0.091", "O 3.700 -0.722 1.351", "P 2.918 0.631 1.146", "O 1.719 0.754 2.035", "O 3.960 1.732 1.630", "O 2.655 0.825 -0.349", "O 0.458 -3.134 1.648", "O 0.496 -1.167 3.114", "O 1.018 -1.533 -1.699", "H -0.783 -3.233 -1.247", "H -2.580 -0.773 2.221", "H -2.170 4.126 1.536", "H -3.590 3.602 -3.112", "H -4.084 -1.309 -2.394", "H 1.074 3.257 -2.006", "H 2.152 -2.422 -0.660", "H 3.302 -3.426 -0.284", "H 3.333 -1.522 0.850", "H 1.572 0.833 -0.850", "H 4.763 1.806 1.086", "H 0.477 -2.047 2.450", "H 1.343 -3.172 1.214", "H 1.019 -0.390 2.663", "H 0.969 -1.406 3.929", "H 1.565 -0.889 -2.173", "H -0.159 -2.969 0.884"], "the products' complex": ["O -0.973 -3.239 -0.468", "Si -0.965 -1.652 -0.829", "O -1.259 -0.859 0.570", "Si -2.486 0.085 1.111", "O -1.967 1.622 1.260", "Si -1.732 3.009 0.434", "O -2.795 3.066 -0.822", "Si -2.669 2.545 -2.377", "O -3.354 1.069 -2.497", "Si -3.537 -0.323 -1.667", "O -3.639 0.018 -0.062", "O -2.183 -1.238 -1.846", "O -1.060 2.427 -2.681", "Si 0.288 2.676 -1.773", "O -0.241 3.006 -0.247", "O 1.157 1.297 -1.795", "O 2.680 -2.473 -0.333", "O 3.567 -0.754 1.373", "P 2.920 0.667 1.250", "O 1.425 0.589 1.659", "O 3.600 1.493 2.422", "O 3.101 1.303 -0.085", "O 0.984 -3.545 1.652", "O 0.647 -1.308 3.134", "O 0.476 -1.268 -1.464", "H -0.765 -3.900 -1.145", "H -2.999 -0.385 2.394", "H -1.905 4.147 1.331", "H -3.327 3.461 -3.303", "H -4.725 -1.024 -2.143", "H 1.059 3.815 -2.277", "H 1.954 -2.054 -0.854", "H 3.297 -2.860 -0.972", "H 3.267 -1.431 0.673", "H 1.951 1.274 -1.168", "H 4.531 1.733 2.272", "H 0.766 -2.153 2.617", "H 1.696 -3.309 1.021", "H 1.129 -0.182 2.290", "H 1.198 -1.408 3.926", "H 0.689 -0.315 -1.659", "H 0.198 -3.623 1.077"]}, "run_times": ["search by a learned potential (OrbMol-v2) plus a model of solvation (42 atoms): 893 s on 32 vCPUs (AMD EPYC).", "convergence of saddles, with the descents to their ends, by B3LYP-D4 in C-PCM water, in PySCF, 5 runs (42 atoms): 2,163 to 4,368 s each on 32 vCPUs (AMD EPYC).", "relaxation of the lowest candidates by B3LYP-D4 in C-PCM water, in PySCF, 5 runs (42 atoms): 455 to 2,446 s each on 32 vCPUs (AMD EPYC, Intel Xeon).", "vibrations by B3LYP-D4 in C-PCM water, in PySCF, 34 runs (22 to 42 atoms): 640 to 1,903 s each on 32 vCPUs (AMD EPYC, Intel Xeon).", "def2-TZVPD single points in PySCF, in four functionals in SMD water, and in ωB97M-V also in C-PCM and a vacuum, 10 runs (42 atoms): 934 to 1,905 s each on 32 vCPUs (AMD EPYC, Intel Xeon).", "search by a learned potential (OrbMol-v2) plus a model of solvation, 4 runs (20 to 25 atoms): 321 to 636 s each on 16 vCPUs (AMD EPYC, Intel Xeon).", "relaxation of the lowest candidates by B3LYP-D4 in C-PCM water, in PySCF, 2 runs (22 to 25 atoms): 322 to 741 s each on 16 vCPUs (AMD EPYC, Intel Xeon).", "relaxation of the lowest candidates by B3LYP-D4 in C-PCM water, in PySCF, 2 runs (20 atoms): 146 to 182 s each on 8 vCPUs (AMD EPYC).", "vibrations by B3LYP-D4 in C-PCM water, in PySCF, 2 runs (20 atoms): 343 to 352 s each on 16 vCPUs (AMD EPYC, Intel Xeon).", "def2-TZVPD single points in PySCF, in four functionals in SMD water, and in ωB97M-V also in C-PCM and a vacuum, 3 runs (3 to 20 atoms): 18 to 464 s each on 4 vCPUs (AMD EPYC, Intel Xeon).", "search by a learned potential (OrbMol-v2) plus a model of solvation (3 atoms): 10 s on 4 vCPUs (AMD EPYC).", "relaxation of the lowest candidates by B3LYP-D4 in C-PCM water, in PySCF (3 atoms): 17 s on 4 vCPUs (AMD EPYC).", "vibrations by B3LYP-D4 in C-PCM water, in PySCF (3 atoms): 7 s on 4 vCPUs (AMD EPYC).", "def2-TZVPD single points in PySCF, in four functionals in SMD water, and in ωB97M-V also in C-PCM and a vacuum, 2 runs (22 to 25 atoms): 716 to 865 s each on 8 vCPUs (AMD EPYC)."]}